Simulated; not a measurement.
{"formula": "Ba2SeS", "space_group": "R-3m", "property": "point defect", "of": {"defect": "interstitial Ba"}, "method": {"name": "r²SCAN+rVV10 supercell at one k-point, searched from several starting structures in PBEsol, corrected for its size, and set against HSE06's band edges", "program": "VASP 6.6.1, with our DFT code for the band edges and the permittivity, and pydefect 0.10.1 for the correction"}, "notes": ["Charges from +2 to 0 were calculated, in a supercell of 48 atoms whose images lie 12.2 Å apart. There, at one mean-value k-point, away from Γ, VASP relaxed six defect structures with PBEsol, and then, with r²SCAN+rVV10, the best at each charge that the defect held. A relaxation stops, often at its first step in the second functional, once it is predicted to gain under 4 meV more in the first or 8 meV in the second, and that gain is counted. One that runs out of steps may have up to 50 meV left. The size correction (after Kumagai and Oba) uses a static permittivity of 12.3 to 12.4 by axis.", "Only its likeliest places were calculated, so a lower one may have been missed. Only the nearest neighbours are listed, so longer bonds may be left out. HSE06 often makes so wide a gap too narrow, by a few tenths of an eV or, in the widest, by over 2 eV, so levels may lie further from one edge or both than is given, and one just inside the true gap may be missed. The edges' error also passes into the formation energies of charged states, and of those with a shallow or localised carrier.", "The remaining notes are on the crystal's structure and ground state.", "The gap in r²SCAN+rVV10 is typically 20 to 30% too narrow, by our tests."], "caution": "Some of these results are doubtful; see the notes after them.", "values": {"host_band_gap_eV": 2.9, "stable_charges": [2, 1, 0], "further_charges_may_be_stable": true, "transition_levels": [{"charges": "+2/+1", "above_valence_band_eV": 2.7, "below_conduction_band_eV": 0.2}, {"charges": "+1/0", "above_valence_band_eV": null, "below_conduction_band_eV": null}], "formation_energy_with_fermi_level_at_valence_band_top_eV": {"+2": -1.65, "+1": 1.06, "0": null}, "formation_energy_with_fermi_level_in_mid_gap_eV": 1.26, "growth_for_these_energies": {"favours_the_defect": "most", "chemical_potentials_from_elements_at_0_K_eV": {"Ba": 0.0}, "in_equilibrium_with": ["elemental Ba"]}, "opposite_growth": {"chemical_potentials_from_elements_at_0_K_eV": {"Ba": -4.65}, "in_equilibrium_with": ["solid BaSe from the Materials Project", "solid BaSe₃ from the Materials Project"], "adds_to_formation_energy_eV": 4.65}, "unpaired_electrons": {"+2": 0, "+1": 1}}, "structure": {"cell": {"a": 4.595, "c": 22.526}, "sites": [["Ba", "6c", 0, 0, 0.2473], ["Se", "3a", 0, 0, 0], ["S", "3b", 0, 0, 0.5]], "relaxed_in": "r²SCAN+rVV10", "starting_structure": "a calculated one from the Alexandria database"}, "ground_state": {"method": "r²SCAN+rVV10", "program": "our DFT code", "energy_above_hull_meV_per_atom": 4, "magnetic_order": "none"}, "notes_on_the_results": {"notes": ["Aligned by the mean electrostatic potential, HSE06's valence-band top lies 0.35 eV below r²SCAN+rVV10's, and its conduction-band bottom 0.28 eV above r²SCAN+rVV10's, whose gap is 2.27 eV with the supercell's settings. Unless it is said below, a deep level stays put while those edges move, so its depth changes by that edge's shift.", "The level (+1/0) isn't given: a further electron may well be held like the one before it, but this method can't show how deeply. It isn't known whether the defect can turn negative. At a charge of +1 the electron has a wide orbital made of the band's own states, so that electron's energy is counted from the conduction-band bottom, and moves with it from r²SCAN to HSE06.", "At a charge of +2, it has 1 S at 2.85 Å, 3 Se at 2.93 Å and 4 Ba at 3.31 to 3.36 Å. At a charge of +1, with one unpaired electron and 38% of the atoms' spin on five Ba, it has 1 S at 2.86 Å, 3 Se at 2.95 Å and 4 Ba at 3.28 to 3.35 Å.", "These energies put the crystal 4 meV per atom above its competing phases of other formulas, which is within the functional's error, so it is taken as level with them, which narrows the chemical potentials' range or fixes them.", "The following capture's numbers are only for information, and aren't settled, since a carrier has a wide orbital, which so small a cell confines. At a charge of +1 the defect can capture a hole from the valence-band top, which frees 2.70 eV. The atoms then move, by 0.9 amu^½ Å in mass-weighted distance, and give 0.18 eV to phonons, so the emission peaks at 2.52 eV. Of that relaxation, 0.16 eV is the correction for the cell's size, mostly for the ions' polarisation beyond it. The motion and its forces are only those within the cell. They relax too little within the cell for the phonons' energy to be told from noise, but by a classical estimate the band is 0.23 eV wide at half its height at 300 K. As it came, that energy is 18 meV, for a Huang–Rhys factor of 10.2, which is only for information. The two states' parabolas cross 8.9 eV up, which is the classical barrier to capture without light. Any error in HSE06's gap passes into these energies.", "These further numbers aren't settled. By r²SCAN+rVV10's own states, at +2, +1 and 0, (+1/0) lies 0.03 eV inside the conduction band. A carrier in a wide orbital is counted from its band edge there, and moves with it from r²SCAN to HSE06. The energy of so spread an electron depends on the cell. At its one k-point, the perfect crystal's lowest empty level lies 0.39 eV above the conduction-band bottom.", "These numbers aren't settled, and are only for information. With the Fermi level at the valence-band top, the formation energy came out at 3.92 eV or less at a charge of 0. A bound isn't a run's energy, but that of the next charge with a weakly bound carrier added.", "With the Fermi level less than 0.82 eV above the valence-band top its energy is below zero, so it would form until it had pushed the Fermi level back."], "on_the_method": {"known_error": "This sort of defect wasn't checked systematically, but donors' levels deeper than 0.1 eV were 0.4 eV from measured ones on average, and anion vacancies' 0.6 eV; formation energies were 0.5 eV off for Schottky and Frenkel pairs, nearly all in halides, and a like calculation of neutral oxygen vacancies was 0.8 eV off."}}, "run_times": {"this_property": ["Our DFT code, r²SCAN single point, 2 runs (4 atoms): 4 s (64 k-points) and 5 s (256 k-points) on 4 vCPUs (AMD EPYC).", "Our DFT code, r²SCAN single point with band energies, 2 runs (4 atoms, 64 k-points): 5 s (bands at 9 k-points) and 6 s (bands at 48 k-points) on 4 vCPUs (AMD EPYC).", "Our DFT code, HSE06 single point (4 atoms, 64 k-points): 10 s on 16 vCPUs (Intel Xeon).", "Our DFT code, r²SCAN single point with band energies (4 atoms, 196 k-points, bands at 4 k-points): 10 s on 4 vCPUs (Intel Xeon).", "Our DFT code, r²SCAN DFPT Γ-point phonons, permittivity and Born charges with their ground state (4 atoms, 108 k-points, further k-points of its own for the field's response): 57 s on 4 vCPUs (Intel Xeon).", "pydefect, finite-size charge corrections, 8 runs: 2 s each on 4 vCPUs (AMD EPYC), summing to 16 s.", "Its runs, timed or not, include those on the perfect crystal, and any on an element, but not those behind its hull of competing phases."]}}